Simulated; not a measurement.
{"formula": "Tl2CaPaTe4", "space_group": "P2/m", "property": "magnetic ground state among collinear orders", "method": {"name": "r²SCAN+rVV10", "program": "dft", "known_error": "On compounds of Ce, Yb and the actinides in our tests, it told rightly whether a magnet has a net moment or is an antiferromagnet in 29 of 41, and gave moments to 30 of 43 that have no magnetic order. Its competing phases and elements may have used any of our builds. Put on one zero, their energies agreed within 0.13 meV per atom in nine of ten, but about one magnetic run in fifty ended in another state."}, "notes": ["The moments are spins alone, and a site's is that within a sphere whose radius is about 0.4 of its atom's shortest bond.", "The values with spin–orbit coupling rest on a further run, with no atom moved and the spins started along c. All the others leave it out.", "Few compounds of Pa have been made, so a missing competing phase is likelier than usual.", "A partly filled 5f shell has several states in r²SCAN, and a calculation can end in one that is up to 0.1 eV per atom above the lowest, with another gap and another ranking of the magnetic orders.", "The moments on protactinium are the spins alone, without the orbital moment, which opposes the spin and is usually as large or larger. The real moments on protactinium, and their order, may be quite different, or they may vanish.", "With spin–orbit coupling a gap in r²SCAN+rVV10 is usually too narrow, so it needn't be nearer the real one than the gap without."], "caution": "Some of these results are doubtful; see the notes after them.", "structure": {"cell": {"a": 7.757, "b": 4.463, "c": 8.484, "beta": 107.36}, "sites": [["Tl", "1a", 0, 0, 0], ["Tl", "1e", 0.5, 0.5, 0], ["Ca", "1f", 0, 0.5, 0.5], ["Pa", "1g", 0.5, 0, 0.5], ["Te", "2m", 0.25, 0, 0.7176], ["Te", "2n", 0.2665, 0.5, 0.2803]], "relaxed_in": "r²SCAN+rVV10", "starting_structure": "a calculated one from the Alexandria database"}, "values": {"magnetic_order": "antiferromagnetic", "kind_of_order_is_decided_in_this_method": false, "net_moment_μB_per_formula_unit": 0.0, "site_moments_μB": {"Pa": [0.95, -0.95]}, "with_spin_orbit": {"sizes_of_spin_moments_μB": {"Pa": 0.84}}, "without_it_on_the_same_k_points": {"sizes_of_spin_moments_μB": {"Pa": 0.96}}, "list_of_orders": [{"order": "the ground state's order (spins opposed in none of the Pa–Pa pairs at 4.46 Å, all at 7.76 Å and none at 8.48 Å)", "energy_meV_per_magnetic_atom": -0.8}, {"order": "spins opposed in none of the Pa–Pa pairs at 4.46 Å, half at 7.76 Å and none at 8.48 Å", "energy_meV_per_magnetic_atom": -0.4}, {"order": "spins opposed in none of the Pa–Pa pairs at 4.46 Å, all at 7.76 Å and all at 8.48 Å", "energy_meV_per_magnetic_atom": -0.1}, {"order": "parallel spins", "energy_meV_per_magnetic_atom": 0}, {"order": "spins opposed in all of the Pa–Pa pairs at 4.46 Å, none at 7.76 Å and all at 8.48 Å", "energy_meV_per_magnetic_atom": 12.5}]}, "ground_state": {"method": "r²SCAN+rVV10", "program": "dft", "energy_above_hull_meV_per_atom": 22}, "notes_on_the_results": {"notes": ["By their coarse meshes of k-points, the list's energies can be several meV off.", "The magnetic order is undecided, since the lowest states are too close to rank with confidence. One of them has a net moment of 1.0 μB per formula unit, and the values are for another. Spins are parallel out to 4.46 Å, and opposed in all of the Pa–Pa pairs at 7.76 Å and in none at 8.48 Å. The spins form alternating (100) layers, 7.4 Å apart.", "This is the lowest state found from 11 collinear starts. The list's distances and energies, per Pa, are from rougher runs with fewer k-points, on the structure relaxed from parallel spins. With the full k-points, and relaxed only where that promised a gain, this state lies 0.8 meV per Pa below parallel spins. Relaxing this order promised next to no gain, so its structure is the one to which the parallel start relaxed. The list leaves out further states, from +1.6 up.", "In r²SCAN+rVV10, a gap as narrow as this crystal's is often half the real one, or less."]}}